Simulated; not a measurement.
{"formula": "NdCr2B6", "space_group": "Immm", "property": "relaxed structure and formation energy", "method": {"name": "r²SCAN", "program": "our DFT code", "known_error": "On magnetic metals in our tests, it missed measured formation enthalpies by 0.08 eV per atom and volumes by 2% on average. Its competing phases and elements may have used one too. Put on one zero, their energies agreed within 0.13 meV per atom in nine of ten, but about one magnetic run in fifty ended in another state."}, "notes": ["A learned potential took the relaxation's first steps, and DFT finished it. No distortion of lower symmetry was looked for, except any that an order of spins or orbitals brings, so the crystal may be unstable against one.", "The hull is built from a list of measured and predicted phases of these elements, in the same method. Most of those were relaxed by a learned potential and then loosely by DFT, which in a few left the potential's cell as it was.", "The states at the Fermi level are averaged over about 0.1 eV.", "A label such as B1 counts that element's sites, in the structure's order.", "Our list of phases has no other structure of this formula, so none was compared.", "Nd is calculated as trivalent, with its 4f electrons held in the core, so their moment and levels are left out. Its PAW file is pslibrary's, regenerated with an added f projector that was set by agreement with VASP.", "Holding 4f in the core leaves false steps in formation energy from one lanthanide to the next. The energy above the hull mostly cancels these steps. r²SCAN puts the magnetic metals Cr, Fe and Co too low in energy beside many of their compounds, so one that has been made can seem unstable, most of all where that element is among its competing phases. In our tests, the formation energies of CoSb, Co₂P, Zr₂Co, HfCo₂, FeGe, FeSi and Cr₃Si lay about 0.1 to 0.2 eV per atom above measured ones, but those of Pt's alloys with Cr or Fe (CrPt₃, FePt, FePt₃ and Fe₃Pt) lay about as far below. A frozen 4f shell overstates the lanthanides' contraction. In our r²SCAN tests against measured cells, insulators' volumes were typically 2% too large with Pr or Nd and 1 to 2% too small with Dy to Tm, against 0.5% too large with Y, La or Lu.", "r²SCAN can give a metal moments that are too large, or that the real one lacks, and can choose the wrong order."], "values": {"formation_energy_eV_per_atom": -0.517, "energy_above_hull_meV_per_atom": 21, "band_gap_eV": 0.0, "states_at_fermi_level_per_eV_per_atom": 0.33, "unenhanced_sommerfeld_coefficient_mJ_per_K2_per_mol_of_atoms": 0.77, "density_g_per_cm3": 6.07, "volume_Å3_per_atom": 9.52, "magnetic_order_without_4f_moments": "antiferromagnetic", "kind_of_order_is_decided_in_this_method": true, "net_moment_without_4f_moments_μB_per_formula_unit": 0.0, "dimensions_of_bonding": 3, "is_polar": false, "nearest_neighbours_Å": {"B–B": 1.76, "Cr–B": 2.14, "Nd–B": 2.85}, "neighbours": {"Nd": "16 B (4 at 2.85, 8 at 2.87 and 4 at 2.95 Å), 2 Nd at 3.12 Å and 4 Cr at 3.27 Å", "Cr": "10 B (2 at 2.14, 4 at 2.22 and 4 at 2.23 Å), 1 Cr at 2.57 Å and 2 Nd at 3.27 Å [2 more Cr at 3.12 Å]", "B1": "3 B (2 at 1.76 and 1 at 1.83 Å), 4 Cr at 2.22 Å and 2 Nd at 2.85 Å", "B2": "3 B (1 at 1.76 and 2 at 1.80 Å), 3 Cr (1 at 2.14 and 2 at 2.23 Å) and 3 Nd (2 at 2.87 and 1 at 2.95 Å)"}, "lowest_mixture_of_other_formulas": [{"formula": "NdB4", "space_group": "P4/mbm", "share_of_atoms": 0.556, "formation_energy_eV_per_atom": -0.63, "structure_is_from": "the Materials Project"}, {"formula": "CrB", "space_group": "I4_1/amd", "share_of_atoms": 0.444, "formation_energy_eV_per_atom": -0.424, "structure_is_from": "the Materials Project"}], "energy_above_that_mixture_meV_per_atom": 21}, "structure": {"cell": {"a": 3.117, "b": 6.612, "c": 8.316}, "sites": [["Nd", "2a", 0, 0, 0], ["Cr", "4j", 0.5, 0, 0.3453], ["B", "4h", 0, 0.1383, 0.5], ["B", "8l", 0, 0.2344, 0.3024]], "relaxed_in": "r²SCAN", "before_relaxation": {"source": "a calculated one from the Materials Project", "space_group": "Immm", "cell": {"a": 3.106, "b": 6.567, "c": 8.347}, "sites": [["Nd", "2a", 0, 0, 0], ["Cr", "4j", 0.5, 0, 0.3462], ["B", "4h", 0, 0.1394, 0.5], ["B", "8l", 0, 0.2355, 0.3025]]}}, "notes_on_the_results": {"notes": ["The formation energy is relative to double hcp Nd, antiferromagnetic bcc Cr and α-rhombohedral B.", "The relaxed crystal is itself among the listed phases, one from the Materials Project, and the Materials Project or the COD lists a sample in its space group."]}, "run_times": {"relaxation_and_ground_state": ["The learned potential PET-OMat, first guess at the structure, which DFT may not use (9 atoms): 12 s on 4 vCPUs (AMD EPYC).", "Our DFT code, r²SCAN single point, 19 runs: from 5 s (9 atoms, 135 k-points, spin-polarised) to 72 s (18 atoms, 320 k-points, spin-polarised, light settings) on 4 vCPUs, summing to 8.3 min.", "Our DFT code, r²SCAN single point (18 atoms, 288 k-points, spin-polarised, light settings): 3 s on one H100 GPU.", "Our DFT code, r²SCAN single point (9 atoms, 1,152 k-points, spin-polarised): 10 s on 16 vCPUs (AMD EPYC).", "Our DFT code, r²SCAN relaxation, 5 runs (9 atoms): from 14 s (432 k-points, 5 steps) to 32 s (1,152 k-points, spin-polarised, 5 steps) on 4 vCPUs, summing to 1.8 min.", "Our DFT code, r²SCAN relaxation, 3 runs (spin-polarised): from 10 s (9 atoms, 432 k-points, 7 steps) to 15 s (18 atoms, 245 k-points, 6 steps) on 16 vCPUs, summing to 35 s.", "Our DFT code, r²SCAN relaxation, 2 runs (18 atoms, 240 k-points, spin-polarised): 5 s (5 steps) and 5 s (6 steps) on one H100 GPU.", "Our DFT code, r²SCAN single point, 4 runs (spin-polarised, light settings): from 41 s (18 atoms, 320 k-points) to 4.2 min (18 atoms, 288 k-points) on 4 vCPUs (Intel Xeon), summing to 11 min.", "Our DFT code, r²SCAN single point with band energies (18 atoms, 504 k-points, bands at 349 k-points, spin-polarised): 47 s on 16 vCPUs (Intel Xeon).", "Together these used 1.8 vCPU-hours and 12 s of an H100."]}}